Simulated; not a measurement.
{"material": "amorphous SiO₂/largely crystalline HfO₂ with an oxide layer of 75% Lu and 25% Ho", "family": "dipole layers between amorphous silica and largely crystalline hafnia", "design": {"dopant": "Ho", "codopant": "Lu", "share": 75}, "added_cations_1e14_per_cm2": {"Ho": 1.81, "Lu": 5.44}, "method": "Learned potentials made this structure. NEP89 quenched the two films, and PET-MAD relaxed them, and then, with every mass set to 25 u, melted the middle of the stack at 5000 K, held it at 3200 K for 4.5 ps, cooled it to 1400 K in 9 ps and then to 100 K, and relaxed it. r²SCAN in our DFT code at 500 eV (PAW, Γ point, dipole correction) then relaxed it for up to 12 steps, towards 0.12 eV/Å. Atoms tagged 0 stayed where the potentials put them, and those tagged 2 moved as one body. The undoped stacks' and crystalline oxides' values were calculated beforehand in our DFT code, with the same PAW files. A threshold shift is the vacuum step of a blank, which is the same stack with a layer of HfO₂, less this stack's. The learned potential is poor for open 4f shells, so it melted Y in place of Ho, and only the DFT relaxation tells the two apart. There Ho is trivalent, with its 4f electrons held in the core, so their levels are left out of the gap.", "check_against_measurements": "This method missed its check: for six elements, differences between mean shifts were 0.32 V off, where 0.25 was allowed and predicting no change gives 0.44. That supports a large change's direction, and not its size. The other quantities are unchecked. No measured shift was compared for Ho. No measured shift was compared for Lu.", "limits": "There is no silicon channel, gate metal or fixed charge, and the layer was put at the interface by hand. The potentials have no explicit long-range electrostatics. PET-MAD's energies favour large dipoles more than r²SCAN's do, so it probably exaggerates differences between layers. The slab's free faces can set its gap. The melt's height is fixed by an assumed volume for each oxide, which the added thickness mostly repeats.", "note": "This is one small glass. Its step scatters from glass to glass by 0.6 to 1.2 V, depending on the layer, so only the mean of many is a prediction. A state's shares are as our DFT code divides it among the atoms, and another division would give other shares.", "caution": "Some of these results are doubtful; see the notes after them.", "zero_of_the_shifts": "The blank only adds HfO₂ to HfO₂, which should shift nothing, yet its vacuum step lies 0.26 ± 0.05 V from that of the stack with no layer, for an unknown cause. So the zero of these shifts is unsure by about that much, and those from the blank were mostly more negative than the measured ones. This layer's mean shift is negative from the blank and positive from the stack with no layer, so the calculation doesn't show which way it moves a threshold.", "threshold_shift_of_all_cells_V": {"mean": -0.136, "standard_error": 0.077, "cells": 128, "mean_from_the_stack_with_no_layer": 0.129}, "r2SCAN": {"vacuum_step_hafnia_less_silica_eV": -2.798, "slab_gap_eV": 3.811, "highest_filled_state_shares": {"O": 0.93, "Si": 0.03, "Hf": 0.0, "Ho": 0.0, "Lu": 0.04}, "lowest_empty_state_shares": {"O": 0.39, "Si": 0.0, "Hf": 0.61, "Ho": 0.0, "Lu": 0.0}, "threshold_shift_V": 0.973, "largest_force_left_eV_per_angstrom": 0.986, "dopants": {"Ho": {"effective_coordination_number": 4.74, "oxygen_bond_angstrom": 2.216, "share_of_its_oxygens_on_Si": 0.5, "share_of_its_oxygens_on_Hf": 0.5}, "Lu": {"effective_coordination_number": 4.91, "oxygen_bond_angstrom": 2.17, "share_of_its_oxygens_on_Si": 0.48, "share_of_its_oxygens_on_Hf": 0.52}}, "Si_O_Si_bridges": 40, "oxygens_on_one_Si": 16, "O_O_bonds": 0}, "structure_from_the_learned_potentials": {"cell_angstrom": [10.5, 10.5, 29.0], "elements": "O Si O O O O O O Si Si O O O Si O O O Si O O Si O O O Si Si O Si Si Si Si O O O O O O Si Si O Si O Si O O O O O Si Si O O O Si O O O Si O O Si O Si O O Si Si O O O O O Hf O O O Hf O O O O O O O O O Hf O Hf O O O O O O O Hf O O O O O Hf O Hf O O O Hf O Hf Hf Hf O O O Hf O Hf Hf O O O Hf Hf O Hf O Hf O O Hf O O O Hf O Hf Hf Hf O Hf O O O O O Ho O O O O Lu Lu Lu O Lu O Ho Lu O Lu O O", "tags": "11000011000111110101000110110001100010001001010111000100100101010110100021211122221122221212212211122111121222221212111121122122212211111212211111111111111111111111", "positions_angstrom": [[8.69, 5.799, 12.352], [0.799, 1.144, 9.326], [7.84, 9.416, 5.701], [8.157, 5.403, 7.49], [1.144, 0.239, 5.948], [3.814, 4.537, 5.688], [6.114, 8.796, 10.561], [6.516, 0.848, 9.818], [5.002, 1.686, 6.223], [2.759, 5.348, 6.651], [5.724, 2.92, 5.478], [3.643, 9.811, 12.093], [4.129, 10.062, 9.489], [2.979, 9.738, 10.569], [1.989, 7.936, 15.588], [3.917, 4.351, 18.136], [7.448, 3.324, 8.999], [9.86, 5.343, 11.355], [1.737, 1.59, 8.07], [4.002, 2.66, 15.897], [8.158, 5.497, 5.863], [0.932, 2.723, 5.75], [3.029, 6.828, 6.07], [9.284, 4.965, 9.871], [0.758, 8.041, 11.172], [9.995, 9.21, 8.753], [10.032, 8.615, 10.236], [1.255, 2.991, 11.62], [6.322, 9.556, 6.267], [4.019, 7.942, 6.685], [8.679, 4.283, 8.541], [4.813, 5.473, 10.143], [0.52, 6.456, 11.199], [1.177, 5.092, 6.55], [6.14, 9.698, 7.885], [0.122, 8.522, 5.705], [0.169, 4.122, 12.08], [4.744, 5.787, 8.547], [5.435, 4.437, 5.932], [9.903, 0.354, 8.803], [2.872, 6.763, 14.919], [5.652, 0.36, 5.607], [0.051, 3.935, 6.328], [4.73, 4.338, 12.521], [9.838, 3.474, 7.722], [5.07, 2.947, 10.18], [8.956, 8.503, 7.741], [1.172, 2.67, 16.184], [7.558, 2.833, 15.248], [6.159, 2.298, 9.172], [4.578, 7.365, 8.122], [5.369, 8.294, 5.853], [9.338, 4.465, 5.374], [7.593, 10.351, 14.606], [8.583, 6.984, 5.463], [2.973, 9.179, 6.594], [0.478, 2.382, 10.299], [1.333, 9.26, 6.552], [5.412, 1.902, 7.769], [1.344, 1.985, 12.899], [9.041, 8.372, 6.119], [6.886, 1.413, 14.704], [1.845, 1.586, 6.45], [6.703, 9.702, 13.466], [5.596, 4.886, 7.494], [4.278, 4.105, 10.998], [5.777, 9.914, 9.462], [3.397, 1.702, 6.041], [0.744, 8.738, 12.62], [3.217, 5.222, 8.234], [0.969, 8.95, 8.108], [6.674, 5.241, 5.233], [6.52, 7.847, 23.34], [6.227, 7.234, 14.461], [10.476, 6.108, 23.714], [6.56, 7.645, 17.872], [7.864, 9.644, 18.277], [1.264, 2.554, 19.158], [2.418, 9.604, 23.761], [5.223, 9.596, 23.71], [2.737, 4.349, 21.937], [0.017, 4.36, 21.75], [1.652, 10.475, 15.558], [9.462, 6.157, 19.913], [2.419, 6.099, 23.755], [7.992, 0.85, 21.949], [6.518, 0.847, 23.337], [7.664, 9.601, 23.767], [0.315, 4.388, 19.551], [0.023, 0.851, 21.754], [2.145, 5.328, 14.742], [10.468, 2.612, 23.704], [2.742, 0.849, 21.946], [6.106, 0.328, 18.06], [5.273, 7.841, 21.752], [7.995, 7.854, 21.956], [2.828, 6.201, 18.428], [9.38, 2.731, 20.136], [6.929, 4.746, 18.786], [5.266, 4.346, 21.744], [2.412, 2.603, 23.756], [3.994, 7.998, 17.954], [7.989, 2.868, 18.568], [1.182, 10.151, 18.625], [4.959, 0.868, 19.605], [0.025, 7.865, 21.761], [3.564, 0.932, 17.912], [7.989, 4.355, 21.944], [3.857, 6.098, 22.227], [7.66, 2.601, 23.755], [9.107, 6.104, 22.24], [1.269, 4.353, 23.334], [2.37, 9.413, 17.113], [5.272, 0.843, 21.749], [9.212, 8.111, 18.088], [5.222, 6.092, 23.706], [2.631, 2.778, 17.511], [8.908, 0.94, 18.294], [0.101, 7.878, 19.554], [5.291, 8.065, 19.603], [5.218, 2.599, 23.703], [9.513, 9.607, 20.126], [8.919, 5.948, 15.871], [1.275, 7.854, 23.344], [1.269, 0.853, 23.338], [4.379, 6.163, 19.974], [3.858, 9.6, 22.232], [7.664, 6.097, 23.765], [9.102, 2.604, 22.23], [6.806, 9.308, 19.909], [10.474, 9.612, 23.725], [3.853, 2.6, 22.226], [3.952, 2.575, 20.116], [7.1, 2.661, 16.801], [4.255, 9.562, 15.809], [5.486, 8.006, 16.142], [9.465, 4.239, 17.987], [6.515, 4.348, 23.332], [0.021, 0.906, 19.591], [9.111, 9.604, 22.244], [2.743, 7.852, 21.949], [5.232, 4.175, 19.65], [4.144, 6.334, 15.917], [1.474, 7.715, 18.076], [7.114, 9.611, 16.065], [3.536, 7.498, 13.622], [1.741, 0.248, 10.312], [0.204, 4.613, 15.887], [6.674, 4.078, 14.678], [6.41, 2.419, 19.708], [4.075, 9.586, 20.121], [9.15, 0.099, 14.558], [8.295, 6.174, 17.906], [7.752, 5.844, 14.144], [5.394, 8.498, 12.481], [2.687, 3.654, 11.104], [0.286, 1.416, 14.649], [2.257, 8.269, 10.516], [4.383, 4.319, 14.582], [5.224, 0.946, 16.265], [1.482, 4.809, 17.721], [2.291, 9.327, 13.776], [9.146, 3.044, 15.013], [1.56, 6.03, 19.968]]}, "structure_after_r2SCAN": {"cell_angstrom": [10.5, 10.5, 29.0], "elements": "O Si O O O O O O Si Si O O O Si O O O Si O O Si O O O Si Si O Si Si Si Si O O O O O O Si Si O Si O Si O O O O O Si Si O O O Si O O O Si O O Si O Si O O Si Si O O O O O Hf O O O Hf O O O O O O O O O Hf O Hf O O O O O O O Hf O O O O O Hf O Hf O O O Hf O Hf Hf Hf O O O Hf O Hf Hf O O O Hf Hf O Hf O Hf O O Hf O O O Hf O Hf Hf Hf O Hf O O O O O Ho O O O O Lu Lu Lu O Lu O Ho Lu O Lu O O", "tags": "11000011000111110101000110110001100010001001010111000100100101010110100021211122221122221212212211122111121222221212111121122122212211111212211111111111111111111111", "positions_angstrom": [[9.015, 6.03, 12.247], [0.738, 1.196, 9.268], [7.84, 9.416, 5.701], [8.157, 5.403, 7.49], [1.144, 0.239, 5.948], [3.814, 4.537, 5.688], [6.018, 8.903, 10.555], [6.544, 0.869, 9.801], [5.002, 1.686, 6.223], [2.759, 5.348, 6.651], [5.724, 2.92, 5.478], [3.615, 10.376, 11.867], [4.113, 10.198, 9.306], [2.99, 9.922, 10.408], [2.025, 8.934, 15.27], [4.112, 5.398, 17.751], [7.448, 3.324, 8.999], [10.078, 5.405, 11.249], [1.737, 1.59, 8.07], [4.178, 3.797, 15.564], [8.158, 5.497, 5.863], [0.932, 2.723, 5.75], [3.029, 6.828, 6.07], [9.36, 4.948, 9.859], [0.884, 8.072, 11.094], [9.995, 9.21, 8.753], [10.072, 8.584, 10.222], [1.348, 3.026, 11.43], [6.322, 9.556, 6.267], [4.019, 7.942, 6.685], [8.679, 4.283, 8.541], [4.87, 5.483, 10.117], [0.787, 6.458, 11.016], [1.177, 5.092, 6.55], [6.14, 9.698, 7.885], [0.122, 8.522, 5.705], [0.34, 4.166, 12.055], [4.744, 5.787, 8.547], [5.435, 4.437, 5.932], [9.903, 0.354, 8.803], [2.885, 7.702, 14.701], [5.652, 0.36, 5.607], [0.051, 3.935, 6.328], [4.589, 4.462, 12.463], [9.838, 3.474, 7.722], [5.122, 2.948, 10.216], [8.956, 8.503, 7.741], [1.334, 3.663, 15.848], [7.697, 3.828, 14.849], [6.167, 2.313, 9.157], [4.578, 7.365, 8.122], [5.369, 8.294, 5.853], [9.338, 4.465, 5.374], [7.758, 11.253, 14.286], [8.583, 6.984, 5.463], [2.973, 9.179, 6.594], [0.428, 2.463, 10.206], [1.333, 9.26, 6.552], [5.412, 1.902, 7.769], [1.52, 1.952, 12.66], [9.041, 8.372, 6.119], [7.095, 2.344, 14.358], [1.845, 1.586, 6.45], [6.876, 10.528, 13.19], [5.596, 4.886, 7.494], [4.296, 4.144, 10.923], [5.748, 9.988, 9.404], [3.397, 1.702, 6.041], [0.766, 8.796, 12.527], [3.217, 5.222, 8.234], [0.969, 8.95, 8.108], [6.674, 5.241, 5.233], [6.707, 8.945, 22.897], [6.2, 7.992, 14.249], [10.664, 7.206, 23.27], [6.724, 8.688, 17.567], [8.017, 10.762, 17.832], [1.437, 3.604, 18.784], [2.606, 10.702, 23.318], [5.41, 10.694, 23.267], [2.924, 5.447, 21.494], [0.205, 5.458, 21.307], [1.668, 11.424, 15.287], [9.666, 7.266, 19.482], [2.606, 7.197, 23.312], [8.18, 1.948, 21.506], [6.706, 1.946, 22.894], [7.852, 10.699, 23.323], [0.514, 5.486, 19.127], [0.211, 1.949, 21.31], [2.242, 6.233, 14.512], [10.656, 3.71, 23.261], [2.93, 1.947, 21.502], [6.296, 1.5, 17.519], [5.461, 8.939, 21.309], [8.183, 8.952, 21.513], [3.044, 7.237, 17.998], [9.534, 3.806, 19.702], [7.127, 5.824, 18.362], [5.453, 5.444, 21.301], [2.6, 3.702, 23.312], [4.187, 9.132, 17.592], [8.161, 3.96, 18.097], [1.311, 11.12, 18.342], [5.208, 1.91, 19.149], [0.213, 8.963, 21.318], [3.695, 1.946, 17.464], [8.177, 5.453, 21.5], [4.044, 7.196, 21.784], [7.847, 3.699, 23.312], [9.295, 7.202, 21.797], [1.456, 5.451, 22.89], [2.506, 10.449, 16.754], [5.459, 1.941, 21.306], [9.381, 9.245, 17.664], [5.409, 7.19, 23.262], [2.805, 3.842, 17.145], [9.107, 2.029, 17.797], [0.273, 9.059, 19.107], [5.461, 9.162, 19.207], [5.405, 3.697, 23.259], [9.593, 10.733, 19.701], [9.105, 6.976, 15.526], [1.462, 8.952, 22.9], [1.457, 1.951, 22.895], [4.581, 7.242, 19.549], [4.046, 10.698, 21.789], [7.852, 7.195, 23.321], [9.29, 3.702, 21.787], [6.853, 10.599, 19.454], [10.662, 10.71, 23.281], [4.04, 3.698, 21.783], [4.172, 3.617, 19.672], [7.181, 3.771, 16.384], [4.391, 10.546, 15.382], [5.56, 9.0, 15.874], [9.653, 5.317, 17.567], [6.702, 5.446, 22.889], [0.171, 2.006, 19.167], [9.299, 10.702, 21.801], [2.931, 8.95, 21.505], [5.441, 5.24, 19.223], [4.106, 7.366, 15.814], [1.674, 8.755, 17.724], [7.286, 10.512, 15.733], [3.611, 8.272, 13.391], [1.658, 0.31, 10.262], [0.335, 5.583, 15.533], [6.878, 5.089, 14.218], [6.626, 3.496, 19.285], [4.22, 10.688, 19.701], [9.33, 0.92, 14.256], [8.489, 7.273, 17.527], [8.001, 6.886, 13.823], [5.381, 9.264, 12.479], [2.72, 3.68, 10.868], [0.345, 2.36, 14.418], [2.38, 8.415, 10.484], [4.611, 5.407, 14.28], [5.267, 1.98, 15.754], [1.667, 5.838, 17.32], [2.02, 10.193, 13.364], [9.298, 3.978, 14.732], [1.807, 7.023, 19.565]]}, "notes_on_the_results": {"known_limit": "Where our DFT code holds a lanthanide's 4f shell in the core, it uses pslibrary's PAW files with an added f projector. That projector was set by agreement with VASP, so a repeat in VASP isn't wholly independent. "}, "run_times": ["melt and quench of 2 cells with the learned potential PET-MAD, 64 runs (164 atoms): 2,231 to 6,120 s each on 4 vCPUs (AMD EPYC, Intel Xeon).", "r²SCAN relaxation in our DFT code, 128 runs (164 atoms): 119 to 1,340 s each on 16 vCPUs (AMD EPYC, Intel Xeon).", "HSE06 single point in our DFT code, 4 runs (164 atoms): 562 to 1,025 s each on 16 vCPUs (AMD EPYC, Intel Xeon)."]}